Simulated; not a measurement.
{"formula": "Sn3O4", "space_group": "P2_1/c", "property": "Seebeck coefficient against doping and temperature", "of": {"carriers": "holes"}, "method": {"name": "Boltzmann equation at a constant relaxation time, on HSE06's bands with spin–orbit coupling, as our own script fitted them to its levels and r²SCAN's", "program": "The DFT code and BoltzTraP2 26.3.1", "known_error": "In our only tests with gaps over 1 eV in r²SCAN, on three oxides and TiCoSb, whose gaps reach 2.2 eV, it fell short of all 14 measured coefficients, typically by a third."}, "notes": ["BoltzTraP2 interpolated the bands from 507 k-points that symmetry leaves distinct, and misses further points near the edges by about 1 meV.", "Each mass is that of one parabolic band with as many holes and the same conductivity or Seebeck coefficient.", "The values without an axis are for grains of all orientations side by side. In so low a symmetry the axes are the conductivity's principal ones, which are found anew at each doping and temperature.", "While one sign of carrier conducts, the coefficient depends on how the relaxation time changes with energy, and not on its length. The second set of values has scattering in proportion to the density of states, which in doped crystals missed measurements by more, nearly always falling short, and sometimes had the wrong sign.", "The highest power factor is sought among the dopings of 10¹⁷ to 10²¹ per cm³ that give the coefficient the carriers' own sign, and leave the Fermi level within 0.5 eV of the gap.", "Doping only moves the Fermi level in the static crystal's bands, which is crude at 10²¹ per cm³. Phonon drag and polarons are left out, and whether the crystal can be so doped or so heated isn't calculated.", "The remaining notes are on the crystal's structure and ground state.", "The gap in r²SCAN+rVV10 is typically 20 to 30% too narrow, by our tests."], "structure": {"cell": {"a": 8.142, "b": 4.843, "c": 5.751, "beta": 94.85}, "sites": [["Sn", "2a", 0, 0, 0], ["Sn", "4e", 0.3263, 0.0018, 0.7091], ["O", "4e", 0.0966, 0.1976, 0.7246], ["O", "4e", 0.2313, 0.6803, 0.5027]], "relaxed_in": "r²SCAN+rVV10", "starting_structure": "a calculated one from the Materials Cloud three-dimensional crystals database, as copied in the data set Massive Atomic Diversity"}, "values": {"net_doping_per_cm3": [1e+18, 1e+19, 1e+20, 1e+21], "seebeck_coefficient_microvolt_per_K": {"300 K": [664, 466, 269, 90], "600 K": [731, 532, 334, 140], "900 K": [764, 566, 368, 170]}, "seebeck_coefficient_with_scattering_by_density_of_states_microvolt_per_K": {"300 K": [627, 429, 236, 75], "600 K": [708, 510, 314, 130], "900 K": [750, 551, 354, 161]}, "seebeck_coefficient_by_axis_microvolt_per_K": {"best conducting": {"300 K": [665, 467, 269, 85], "600 K": [729, 530, 332, 138], "900 K": [764, 566, 368, 171]}, "second": {"300 K": [653, 454, 258, 89], "600 K": [721, 523, 326, 148], "900 K": [767, 568, 371, 174]}, "third": {"300 K": [679, 481, 286, 100], "600 K": [747, 548, 349, 132], "900 K": [762, 564, 364, 162]}}, "conductivity_over_relaxation_time_1e18_per_ohm_m_s": {"300 K": [0.019, 0.19, 1.9, 21], "600 K": [0.02, 0.2, 2.0, 20], "900 K": [0.019, 0.19, 1.9, 19]}, "conductivity_over_relaxation_time_by_axis_1e18_per_ohm_m_s": {"best conducting": {"300 K": [0.029, 0.29, 2.9, 30], "600 K": [0.029, 0.29, 2.9, 29], "900 K": [0.029, 0.28, 2.8, 28]}, "second": {"300 K": [0.018, 0.18, 1.8, 17], "600 K": [0.017, 0.17, 1.7, 17], "900 K": [0.016, 0.16, 1.6, 16]}, "third": {"300 K": [0.011, 0.11, 1.1, 14], "600 K": [0.013, 0.13, 1.4, 14], "900 K": [0.013, 0.13, 1.3, 13]}}, "fermi_level_below_the_valence_band_top_eV": {"300 K": [-0.13, -0.07, -0.01, 0.1], "600 K": [-0.32, -0.2, -0.07, 0.08], "900 K": [-0.52, -0.34, -0.16, 0.06]}, "conductivity_mass_in_electron_masses": {"300 K": [1.5, 1.5, 1.4, 1.4], "600 K": [1.4, 1.4, 1.4, 1.4], "900 K": [1.5, 1.5, 1.5, 1.5]}, "seebeck_mass_in_electron_masses": {"300 K": [3.7, 3.7, 3.7, 3.2], "600 K": [3.1, 3.1, 3.1, 2.8], "900 K": [2.7, 2.7, 2.7, 2.4]}, "highest_power_factor_over_relaxation_time_1e10_W_per_m_K2_s": {"300 K": 19, "600 K": 40, "900 K": 54}, "doping_at_that_power_factor_per_cm3": {"300 K": 4e+20, "600 K": 7e+20, "900 K": 9e+20}, "seebeck_coefficient_at_that_power_factor_microvolt_per_K": {"300 K": 149, "600 K": 168, "900 K": 176}, "gap_of_these_bands_eV": 2.48}, "ground_state": {"method": "r²SCAN+rVV10", "program": "dft", "energy_above_hull_meV_per_atom": 25, "magnetic_order": "none"}, "notes_on_the_results": {"notes": ["The bands are r²SCAN's, corrected by a fit to HSE06's own levels at 38 k-points. Near the edges the fit misses a point that is left out of it by about 3 meV, on average.", "The bands have a gap of 2.48 eV, against a gap of 2.11 eV in r²SCAN with spin–orbit coupling.", "Within 0.3 eV of their top, the valence bands have maxima at a point near k = (0.04, 0, −0.31) (2 valleys). Here k is in the reciprocal axes of the conventional cell. Valleys with a barrier of under 15 meV between them count as one."]}, "run_times": {"this_property": ["r²SCAN single point, 2 runs (14 atoms): 11 s (48 k-points) and 17 s (160 k-points) on 4 vCPUs.", "r²SCAN single point with band energies (14 atoms, 48 k-points, bands at 97 k-points): 17 s on 16 vCPUs (Intel Xeon).", "r²SCAN single point with band energies, 2 runs (14 atoms, 48 k-points): 12 s (bands at 10 k-points) and 21 s (bands at 24 k-points) on 4 vCPUs.", "r²SCAN+SOC single point with band energies, 9 runs (14 atoms, 48 k-points): from 20 s (bands at 8 k-points) to 2.1 min (bands at 79 k-points) on 16 vCPUs, summing to 11 min.", "Gaussian-process model of a hybrid's correction to the bands, 3 runs: 1 to 2 s each on 4 vCPUs (AMD EPYC), summing to 4 s.", "HSE06+SOC single point with band energies, 2 runs (14 atoms, 18 k-points, light settings): 9.5 min (bands at 18 k-points) and 17 min (bands at 12 k-points) on 16 vCPUs (AMD EPYC).", "BoltzTraP2, band interpolation and Boltzmann transport (14 atoms, 6 bands, 507 irreducible k-points): 6 s on 4 vCPUs (AMD EPYC).", "BoltzTraP2, band interpolation and search for valleys (14 atoms, 6 bands, 507 irreducible k-points): 4 s on 4 vCPUs (AMD EPYC).", "Together these used 10 vCPU-hours."]}}